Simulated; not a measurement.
{"material": "amorphous Si₈₁Al₁₉ oxynitride with 50% N", "family": "silicate glasses and oxynitrides", "design": {"base": "Si", "second": "Al", "second_percent": 19, "third": null, "third_percent": 0, "fourth": null, "fourth_percent": 0, "nitrogen": 50}, "nominal_atomic_percent": {"Al": 7.53, "N": 30.19, "O": 30.19, "Si": 32.09}, "method": "One cell of this glass, which learned potentials quenched from the melt and DFT then relaxed. One cell's values scatter about the glass's. Springs kept the hot anions from pairing. So fast a quench leaves more disorder than a real glass has, and the composition may really crystallise or unmix. VASP then calculated the cells in r²SCAN+rVV10 at one k-point, without spin. A cell counts as relaxed if no force is over 0.15 eV/Å. A learned potential proposes how the ions follow a strain or a field, and directions in which it slides are pinned. That can leave one cell's modulus a fifth too high. The moduli are Voigt's averages, an upper bound. Neighbours are counted within 1.32 times the cation's usual distance to its three nearest anions, and their means are over the cations. The mean bond length averages each kind of bond's median. The formation energy is from the elements' crystals and molecules, whose runs had their own cutoff and k-meshes, with no correction. The electrons' responses are plain r²SCAN's. The spectrum is of independent electrons on a finer mesh, with the empty bands raised by HSE06's shift. Tauc's line is fitted where α is 30,000 to 200,000 per cm, and no gap is given where it ends well below the cells' lowest transitions. The index is at 633 nm, from ε∞ in a finite field, with that spectrum's dispersion.", "check_against_measurements": {"summary": "Against measurements on dense films and bulk glasses of oxides and oxynitrides, this method's mean error, and its root-mean-square error in a change, were: density 1% low and 5% (45 cases); Young's modulus 18% low and 21% (29 cases); index 1% high and 3% (34 cases); dielectric constant κ 3% low and 37% (76 cases); Tauc gap 13% low and 23% (31 cases, and 1 with no value). Over amorphous materials of all sorts, they were 1% high and 2% for 50 bond lengths, and 1% high and 13% for 53 coordination numbers. No formation energy or thermal conductivity was compared.", "properties": {"density": {"bar": "met", "least_change_taken_as_resolved": "12%"}, "Young's modulus": {"bar": "missed, with an error in a change of 21% (23% among films), against a bar of 11% and 64% for predicting no change", "least_change_taken_as_resolved": "26%"}, "refractive index": {"bar": "missed, with an error in a change of 4.1% among films, against a bar of 3.5% and 19% for predicting no change", "least_change_taken_as_resolved": "7%"}, "dielectric constant κ": {"bar": "missed, with an error in a change of 37% (45% among films), against a bar of 15% and 90% for predicting no change", "least_change_taken_as_resolved": "45%"}, "Tauc gap": {"bar": "missed, with an error in a change of 23%, against a bar of 9% and 39% for predicting no change", "least_change_taken_as_resolved": "26%"}, "mean bond length": {"bar": "missed, with an error in a change of 2.7% among films, against a bar of 2% and 22% for predicting no change", "least_change_taken_as_resolved": "4%"}, "mean coordination number": {"bar": "missed, with an error in a change of 13% (15% among films), against a bar of 10% and 69% for predicting no change", "least_change_taken_as_resolved": "17%"}}}, "atoms_in_the_cell": {"Al": 7, "N": 29, "O": 29, "Si": 31}, "density_g_per_cm3": 2.765, "youngs_modulus_gpa": 160.721, "mean_coordination": 4.079, "mean_bond_length_angstrom": 1.724, "formation_energy_ev_per_atom": -1.953, "static_dielectric_constant": 7.176, "refractive_index": 1.773, "tauc_gap_ev": 5.317, "bulk_modulus_gpa": 100.588, "shear_modulus_gpa": 65.138, "electronic_dielectric_constant": 3.08, "hse06_gap_between_levels_at_gamma_ev": 4.574, "failures": [], "structure_from_the_learned_potential": {"cubic_cell_side_angstrom": 10.543, "positions_angstrom": {"Al": [[4.285, 6.278, 8.287], [0.91, 6.602, 1.524], [4.898, 1.935, 4.885], [7.461, 2.16, 6.066], [2.552, 7.991, 3.212], [1.192, 0.685, 8.449], [2.359, 5.333, 3.993]], "N": [[7.417, 2.725, 7.905], [0.982, 6.531, 3.453], [8.754, 1.825, 10.34], [3.653, 5.884, 6.65], [0.281, 2.043, 7.692], [2.942, 0.701, 8.508], [5.528, 2.269, 1.744], [1.157, 5.128, 0.444], [5.076, 3.64, 4.101], [2.708, 3.188, 10.167], [9.027, 1.293, 5.539], [5.152, 1.816, 9.501], [2.197, 7.799, 1.4], [8.759, 1.887, 2.642], [6.604, 1.373, 4.105], [3.862, 6.509, 3.856], [4.114, 3.326, 7.753], [3.105, 1.407, 4.477], [2.713, 3.364, 2.592], [3.338, 6.165, 9.792], [8.04, 3.676, 5.032], [1.754, 4.528, 8.096], [9.767, 4.157, 9.149], [6.567, 9.122, 3.074], [4.858, 7.624, 1.338], [2.329, 3.998, 5.265], [2.167, 9.2, 4.611], [6.574, 6.296, 3.28], [4.873, 10.223, 5.079]], "O": [[0.431, 2.534, 4.039], [8.867, 0.217, 8.068], [9.377, 4.06, 1.192], [8.243, 7.103, 9.241], [3.827, 9.571, 2.805], [5.043, 9.602, 7.79], [0.324, 0.076, 9.781], [5.48, 10.276, 0.797], [5.923, 6.424, 8.514], [9.856, 6.705, 0.536], [7.093, 9.658, 5.797], [7.643, 7.616, 1.286], [8.058, 5.49, 7.281], [9.178, 6.008, 4.95], [0.559, 10.285, 6.804], [8.767, 9.409, 10.406], [4.679, 4.959, 1.718], [5.722, 1.814, 6.486], [3.272, 1.184, 0.964], [7.36, 4.557, 9.743], [0.656, 2.095, 1.236], [2.496, 8.836, 7.322], [0.237, 7.901, 5.736], [3.579, 8.79, 9.729], [7.177, 3.906, 2.714], [10.215, 4.244, 6.457], [6.081, 5.372, 5.545], [5.284, 7.751, 5.975], [9.077, 7.93, 3.471]], "Si": [[10.186, 7.12, 4.409], [8.818, 4.879, 6.018], [8.273, 3.216, 9.29], [5.717, 2.519, 8.01], [3.426, 7.56, 0.276], [9.589, 2.423, 1.232], [4.766, 6.328, 5.445], [6.484, 10.248, 4.355], [2.962, 4.34, 6.837], [2.279, 4.828, 9.765], [7.016, 2.29, 2.695], [1.386, 9.009, 6.093], [7.377, 5.845, 8.693], [4.905, 1.237, 0.566], [5.564, 9.273, 6.311], [0.277, 3.721, 7.86], [7.541, 7.665, 2.905], [5.234, 9.173, 1.955], [3.545, 2.239, 8.999], [2.235, 2.482, 1.112], [8.627, 7.813, 0.068], [6.614, 4.602, 4.132], [2.075, 2.707, 4.172], [3.388, 10.307, 4.273], [5.055, 6.345, 2.482], [4.537, 3.528, 2.506], [10.093, 4.976, 0.059], [3.514, 9.652, 8.368], [9.844, 0.883, 6.907], [9.358, 2.335, 4.239], [9.269, 0.247, 9.67]]}}, "structure_relaxed_by_dft": {"cubic_cell_side_angstrom": 10.504, "positions_angstrom": {"Al": [[4.133, 6.457, 8.109], [0.935, 6.515, 1.605], [4.879, 1.98, 4.849], [7.448, 2.141, 6.002], [2.544, 8.022, 3.18], [1.184, 0.705, 8.405], [2.357, 5.664, 4.584]], "N": [[7.432, 2.694, 7.839], [1.005, 6.576, 3.572], [8.726, 1.78, 10.277], [3.495, 5.891, 6.452], [0.241, 2.048, 7.66], [2.936, 0.745, 8.399], [5.509, 2.26, 1.689], [1.179, 5.085, 0.472], [5.056, 3.647, 4.049], [2.74, 3.175, 10.115], [9.009, 1.27, 5.476], [5.17, 1.79, 9.414], [2.164, 7.764, 1.407], [8.722, 1.848, 2.61], [6.554, 1.359, 4.068], [3.881, 6.603, 3.879], [4.154, 3.341, 7.699], [3.105, 1.417, 4.524], [2.754, 3.147, 2.498], [3.253, 6.227, 9.664], [8.021, 3.665, 4.992], [1.769, 4.49, 8.062], [9.732, 4.152, 9.118], [6.529, 9.082, 3.077], [4.825, 7.605, 1.318], [2.313, 3.958, 5.236], [2.138, 9.194, 4.597], [6.526, 6.279, 3.296], [4.853, 10.106, 5.094]], "O": [[0.439, 2.543, 3.959], [8.829, 0.168, 8.009], [9.37, 4.002, 1.193], [8.058, 7.04, 9.248], [3.824, 9.577, 2.795], [5.086, 9.63, 7.829], [0.334, 0.028, 9.714], [5.541, 10.225, 0.777], [5.76, 6.225, 8.425], [9.814, 6.645, 0.535], [7.095, 9.6, 5.786], [7.621, 7.561, 1.321], [8.003, 5.447, 7.281], [9.089, 6.043, 4.971], [0.597, 10.272, 6.791], [8.735, 9.325, 10.351], [4.593, 4.963, 1.711], [5.715, 1.808, 6.425], [3.285, 1.07, 0.806], [7.289, 4.469, 9.717], [0.667, 2.001, 1.166], [2.552, 8.791, 7.296], [0.245, 7.87, 5.816], [3.563, 8.816, 9.711], [7.159, 3.892, 2.677], [10.185, 4.279, 6.425], [6.062, 5.333, 5.539], [5.263, 7.684, 6.198], [9.035, 7.959, 3.509]], "Si": [[10.126, 7.145, 4.459], [8.76, 4.868, 6.004], [8.259, 3.179, 9.247], [5.739, 2.508, 7.95], [3.382, 7.556, 0.264], [9.57, 2.362, 1.205], [4.814, 6.35, 5.398], [6.45, 10.201, 4.354], [2.963, 4.262, 6.805], [2.291, 4.815, 9.735], [6.984, 2.271, 2.646], [1.402, 8.996, 6.095], [7.244, 5.759, 8.668], [4.927, 1.203, 0.512], [5.58, 9.246, 6.351], [0.272, 3.723, 7.823], [7.509, 7.644, 2.93], [5.223, 9.144, 1.936], [3.567, 2.249, 8.939], [2.257, 2.364, 1.05], [8.572, 7.736, 0.077], [6.593, 4.578, 4.092], [2.089, 2.723, 4.081], [3.38, 10.29, 4.289], [5.003, 6.337, 2.473], [4.485, 3.5, 2.457], [10.08, 4.939, 0.074], [3.531, 9.676, 8.351], [9.794, 0.875, 6.865], [9.342, 2.32, 4.183], [9.233, 0.199, 9.613]]}}, "run_times": ["melt and quench on the learned potential PET-MAD-S 1.6 (with VASP's single points, to correct its pressure), 6 runs (96 to 101 atoms): 2,776 to 7,513 s each on 4 vCPUs (AMD EPYC, Intel Xeon).", "r²SCAN+rVV10 relaxation in VASP, 6 runs (96 to 101 atoms): 193 to 809 s each on 16 vCPUs (AMD EPYC, Intel Xeon).", "r²SCAN response to a field in VASP, 4 runs (96 to 101 atoms): 848 to 1,297 s each on 16 vCPUs (AMD EPYC, Intel Xeon).", "r²SCAN+rVV10 force constants in VASP, 4 runs (96 to 101 atoms): 425 to 759 s each on 16 vCPUs (AMD EPYC, Intel Xeon).", "r²SCAN+rVV10 elastic constants in VASP, 6 runs (96 to 101 atoms): 558 to 808 s each on 16 vCPUs (AMD EPYC, Intel Xeon).", "HSE06 levels in VASP, 4 runs (96 to 101 atoms): 88 to 114 s each on 16 vCPUs (AMD EPYC, Intel Xeon).", "r²SCAN optical spectrum in VASP, 4 runs (96 to 101 atoms): 399 to 580 s each on 16 vCPUs (AMD EPYC)."]}